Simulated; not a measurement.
{"film": "amorphous In–Ga–Zn oxide (In:Ga:Zn = 2:1:1)", "defect": "one H in an oxygen vacancy", "method": "Plane-wave PAW DFT in VASP 6.6.1, with the potentials In_d, Ga_d_GW, Zn, O and H, at 450 eV, in a periodic amorphous cell of about 72 metal atoms, made self-consistent at the one k-point (¼, ¼, ¼). Each run begins with a rough one in PBEsol, which in a charged cell gives a BRMIX warning, as it starts from neutral atoms. Every run is a single point at a structure that r²SCAN relaxed in our DFT code, in a cell that a learned potential had quenched. A defect's structure is a minimum from a search about one site. It needn't be the lowest there, nor its charge the stable one. The cell has one defect for about 100 O, and a uniform background cancels any charge. Its O are matched to the perfect film's by the least movement, which also names any vacant site, and a distance from the defect is from the nearest of that site and its H. r²SCAN and LAK are meta-GGAs, and HSE06 is a screened hybrid. A shift is a core electron's binding energy, as XPS sees it, less its element's mean in the perfect cell. An initial-state shift has no hole, and is that of the depth of r²SCAN's 1s level, for the metals too. A shift with the hole comes from the cost in total energy of taking an electron from one atom's O 1s, In 3d, Ga 2p or Zn 2p shell and out of the cell, while the valence electrons relax, without spin, and the atoms and the other core electrons are held. That cost less the 1s level's depth is set against its mean over eight O, or two atoms of that metal, drawn at random from the perfect cell, and the difference is added to the initial-state shift. A defect's cell is aligned with the perfect one on the levels of the half of the atoms that lie furthest from the defect. The atoms described are any hydroxyl's O, the nearest metal to any H on metal and, where electrons are trapped, the nearby metal or pair of metals whose spheres gain most s electrons in r²SCAN. Beside an H, those must also match the metals that hold the electrons in our DFT code. If that leaves no O or no metal, the most changed one is added, which is that within 4 Å whose 1s level the defect moves most, up or down. In, Ga and Zn count as bonded to O within 2.65, 2.35 and 2.5 Å, and to H within 2.45, 2.2 and 2.25, and H to O within 1.3.", "film's_making": "The film is modelled by 8 cubic, periodic and stoichiometric cells of 171 atoms, with no surface and no hydrogen of their own. A learned potential cooled each from a melt, at 10 K/ps from 1,900 to 700 K, at no pressure. r²SCAN relaxed the cells to zero pressure, though a cube keeps a shear stress of about 1 GPa, and aged them: it put a vacancy (neutral, and +2) or a proton at each O, or a hydride beside each metal atom, relaxed, undid that and relaxed again, and kept any form that was over 0.04 eV lower with no O–O or metal–metal bond. A wider search can still find lower ones. A sputtered or ALD film isn't made so, and its structure may differ.", "known_errors": "An initial-state shift can have the wrong sign beside a defect: in our first 450 or so defects, r²SCAN's hole added 0.4 to 1.0 eV at a hydroxyl, and took 0.3 to 1.0 eV from a metal with trapped electrons, 0.2 ± 0.1 from a hydride's metal and 0.1 ± 0.2 from an O beside a vacancy. Beside a charged defect that was alone, with no free carriers, the shifts would be roughly 0.2 eV higher for each positive charge and lower for each negative one, which can be 100% of them, and that isn't added. The few drawn atoms leave the zero of the shifts with a hole unsure by about 0.04 eV, or 8% of a shift of 0.5 eV. In five defects' cells, a cutoff of 600 eV or four k-points moved r²SCAN's shifts by at most 0.01 eV, or 2% of their mean size. Between gases, such shifts were within about 5% of those of PySCF with all electrons, though each metal had only two or three gases. No larger cell was tried, and no second code has repeated a film.", "lab_check": "Against hydroxyls' measured O 1s shifts in eight crystalline hydroxides and oxyhydroxides, r²SCAN's were 14% (0.16 eV) off on average, mostly too small, which passes our bar of 25%. LAK's and HSE06's were 12% off. In amorphous InGaZnO₄, ZnGa₂O₄ and ZnAl₂O₄, seven separations of O 1s from a metal's line, less the same in that metal's own oxide, were 92% (0.23 eV) off in r²SCAN, which misses that bar, though the sources themselves scatter by 0.1 to 0.3 eV. The shifts of metal–metal bonds in GaSe and InSe had the right sign and were 33% too small, but are too few for a test. No shift at a vacancy or a hydride was checked.", "series": "XPS shifts: single H atoms in oxygen vacancies in amorphous In–Ga–Zn oxide (In:Ga:Zn = 2:1:1)", "cell": {"name": "cell 1, site 74", "atoms_with_no_defect": "In36 Ga18 Zn18 O99", "side_Å": 13.07, "film's_density_g/cm³": 6.1}, "charge": "+1", "hydrogen_is": "H on metal", "metals_about_the_vacant_site_in_the_perfect_film": "In2Zn2", "atoms_within_4_Å_of_the_defect_or_described_below,_by_their_numbers_in_this_cell,_xyz_in_Å": "the vacant site: -0.18 0.24 -0.32; H 170: 0.00 0.00 0.00; Zn 69: -0.95 -1.35 0.10; Zn 58: -0.25 1.01 1.48; In 14: 1.15 0.28 -2.25; O 83: -1.85 -1.09 -1.72; In 4: -2.22 1.05 -1.66; O 109: -0.42 1.76 -2.46; O 142: 1.67 1.47 1.56; O 77: -2.55 1.47 0.35; O 148: -0.30 -0.45 2.85; O 74: 2.27 1.72 -1.18; O 89: -2.53 -1.37 1.22; O 116: 1.91 -1.71 -1.88; O 117: 2.60 -1.33 1.36; O 166: -0.46 -3.32 0.23; Ga 38: 1.97 2.81 0.30; Ga 53: 3.16 0.39 1.36; Zn 64: 1.36 -1.48 2.85; O 123: -1.06 2.51 2.37; O 158: 0.42 -0.77 -3.95; O 168: 0.66 4.01 0.01", "atoms": [{"line": "O 1s of atom 109", "is": "the most changed O within 4 Å", "neighbours_(and_how_many_O_each_metal_has)": "Ga at 1.85 Å (4 O), In at 2.10 Å (5 O), In at 2.17 Å (5 O)", "from_the_defect_Å": 2.63, "in_the_perfect_film": "Ga at 1.80 Å (4 O), In at 2.10 Å (5 O), In at 2.19 Å (6 O)", "moved_from_there_Å": 0.15, "initial-state_shift_in_r²SCAN_eV": 0.55, "of_which_the_change_from_the_perfect_film_eV": 0.55, "shift_with_the_hole_eV": {"r²SCAN": 0.6, "LAK": 0.66, "HSE06": 0.63}}, {"line": "Zn 2p of atom 69", "is": "the nearest metal to an H on metal", "neighbours": "O at 1.94, 2.04 and 2.06 Å; H at 1.65 Å; nearest metal Zn at 2.82 Å", "from_the_defect_Å": 1.65, "in_the_perfect_film": "O at 1.91, 1.96, 2.00 and 2.08 Å; nearest metal In at 2.94 Å", "moved_from_there_Å": 0.12, "initial-state_shift_in_r²SCAN_eV": 1.2, "of_which_the_change_from_the_perfect_film_eV": 0.74, "shift_with_the_hole_eV": {"r²SCAN": 0.83, "LAK": 0.89, "HSE06": 0.85}}], "other_atoms_within_4_Å": {"columns": "the atom (and its neighbours), its distance from the defect in Å, its initial-state shift in r²SCAN, and the change in that from the perfect film, in eV", "rows": ["Zn 58 (3 O and 1 H, was 4 O) 1.81 0.64 0.73", "In 14 (5 O, was 6 O) 2.34 0.43 0.52", "O 83 (In2GaZn) 2.56 0.62 0.36", "In 4 (5 O) 2.57 0.45 0.31", "O 142 (Ga2Zn) 2.72 0.13 0.06", "O 77 (In3) 2.75 0.20 0.37", "O 148 (Ga2Zn2) 2.91 0.55 0.09", "O 74 (In2Ga) 2.98 -0.01 0.24", "O 89 (InGaZn) 3.12 0.14 0.08", "O 116 (In2Ga) 3.18 -0.03 0.23", "O 117 (InGaZn) 3.22 -0.09 -0.03", "O 166 (In3Zn) 3.36 0.99 -0.04", "Ga 38 (4 O) 3.40 -0.23 0.07", "Ga 53 (4 O) 3.46 0.17 0.06", "Zn 64 (4 O) 3.49 -0.27 -0.01", "O 123 (InGaZn) 3.61 -0.16 -0.02", "O 158 (In2Zn) 3.81 -0.31 0.16", "O 168 (InGaZn) 3.88 -0.17 0.02"]}, "initial-state_shifts_in_r²SCAN_of_the_cell's_98_O": {"mean_change_from_the_perfect_film_of_the_13_within_4_Å_eV": 0.16, "greatest_eV": {"here": 0.99, "at_the_same_sites_in_the_perfect_film": 1.03}, "number_over_+0.8_eV": {"here": 1, "at_the_same_sites_in_the_perfect_film": 1}}, "rough_addition_to_the_shifts_beside_the_defect_if_it_were_alone,_with_no_background_or_free_carriers,_as_a_point_charge_in_the_film's_calculated_static_permittivity_eV": 0.19, "mean_seconds_for_one_hole_on_16_vCPUs,_with_the_last_two_starting_from_r²SCAN's_orbitals": {"the start in PBEsol": 296, "r²SCAN": 489, "LAK": 586, "HSE06": 2514}, "run_times": ["r²SCAN ground state, with core levels and field gradients, in VASP, 2 runs (171 atoms): 657 to 750 s each on 16 vCPUs (AMD EPYC).", "single points with a core hole in r²SCAN, then LAK, then HSE06, in VASP, 2 runs (171 atoms): 2,423 to 5,349 s each on 16 vCPUs (Intel Xeon).", "LAK ground state, with core levels and field gradients, in VASP (171 atoms): 908 s on 16 vCPUs (Intel Xeon).", "HSE06 ground state, with core levels and field gradients, in VASP (171 atoms): 2,841 s on 16 vCPUs (AMD EPYC)."]}